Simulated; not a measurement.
{"material": "Hg₀.₃₁₂₅Zn₀.₁₈₇₅Mg₀.₅S₀.₄₃₇₅Se₀.₃₁₂₅Te₀.₂₅/InP on InP(110)", "family": "junctions between semiconductors of different families", "design": {"substrate": "InP", "face": "110", "first": "Hg0.3125Zn0.1875Mg0.5S0.4375Se0.3125Te0.25", "second": "InP"}, "junction": "Hg₀.₃₁₂₅Zn₀.₁₈₇₅Mg₀.₅S₀.₄₃₇₅Se₀.₃₁₂₅Te₀.₂₅/InP on InP(110)", "substrate": "InP", "face": "110", "method": "VASP. Each layer is strained to the substrate's lattice and relaxed in r²SCAN+rVV10. Its band edges are HSE06's, plus the shift that spin–orbit coupling gives the valence edge in r²SCAN. A superlattice of the two, relaxed in r²SCAN, lines them up. An alloy's conduction edge is the centre of its lowest unfolded valley. Its valence edge comes from the centre of its cell's three top levels, split again by the standard three-band formula, with its parents' calculated splitting under this strain and the cell's own strength of spin–orbit coupling.", "check_against_measurements": {"summary": "Against 14 measured junctions between families, the barrier for holes missed by 0.38 eV on average and by up to 0.75. Ten have germanium or its tin alloy as one side, six of them from one laboratory, and all ten steps came out too large in size. Only two join a III–V to a II–VI, and both came out about 0.2 eV too small. The other two, with silicon and copper chloride, came out 0.6 eV too small, and silicon-rich layers were left out of these rules after that was seen. Ten were measured on (001), where the offset depends on the interface's make-up, and all were calculated on (110). Barriers for electrons missed by 0.34 on average, their changes were no better than predicting none, and the gaps weren't scored.", "properties": {"barrier for holes": {"bar": "missed, with values 0.38 eV off on average against a bar of 0.34, though its error in a change is 0.17 where predicting no change has 0.49", "least_change_taken_as_resolved": "0.65 eV"}}, "failed": {"barrier for electrons": "an error in a change of 0.34 eV, against a bar of 0.17 and 0.33 for predicting no change"}}, "limits": "The atoms are at rest and the interfaces abrupt. Each layer is taken as coherent and uniform, whether or not it could be grown so. This method's gaps are mostly too small, by up to about 0.3 eV in cubic III–V compounds, 0.5 in cubic II–VI ones and 0.9 in ZnO, so it can close a narrow gap that is really open. Real interfaces between families mix and dope each other, which is left out. Against the centre of the top levels in cells of 256 atoms, in r²SCAN without spin–orbit coupling, an alloy's valence edge was mostly within 0.04 eV, but up to 0.12 too low in alloys of very unlike anions, whose highest, partly localised level lay up to 0.18 above it. The small cell also mixes the valleys, so the conduction edge can lie 0.3 eV above the cell's lowest level, and is then uncertain by about 0.1.", "definition": "A barrier is the step in energy that a carrier meets in passing from the first layer into the second, as the mean of the superlattice's two interfaces. For electrons it is the second layer's conduction edge less the first's, and for holes the first layer's valence edge less the second's.", "barriers_eV": {"HSE06": {"electrons": -0.011, "holes": -0.411}, "HSE06 with spin–orbit coupling": {"electrons": -0.011, "holes": -0.332}}, "alignment_as_calculated": "of type I, with both carriers in the second layer, though its smaller barrier is near enough to zero for the method's error to change the type", "first_layer": {"material": "Hg0.3125Zn0.1875Mg0.5S0.4375Se0.3125Te0.25", "cell": "one special quasirandom structure of 32 atoms", "unstrained_a_by_Vegards_law_A": 5.946, "mean_strain_in_plane_percent": -1.03, "strain_along_growth_axis_percent": 0.86, "mean_tensile_stress_in_plane_GPa": -0.6, "mean_bond_lengths_A": {"Hg–S": 2.603, "Hg–Se": 2.665, "Hg–Te": 2.761, "Mg–S": 2.442, "Mg–Se": 2.573, "Mg–Te": 2.748, "Zn–S": 2.348, "Zn–Se": 2.461, "Zn–Te": 2.628}, "band_gap_eV": {"HSE06": 1.833, "HSE06 with spin–orbit coupling": 1.727}, "HSE06_valleys_above_conduction_edge_eV": {"Γ": [0.0], "L": [1.63, 1.46, 1.31, 1.35], "X": [1.72, 1.71, 1.75], "Δ": [1.84, 1.84, 1.83]}, "splitting_of_top_two_valence_bands_from_its_parents_under_this_strain_eV": 0.061, "small_cells_own_highest_level_above_the_valence_edge_eV": 0.039, "structure_before_relaxing": {"cell_A": [[8.323, 0.0, 0.0], [0.0, 11.77, 0.0], [0.0, 0.0, 8.461]], "symbols": ["Mg", "Se", "Hg", "Te", "Mg", "Se", "Hg", "Se", "Mg", "Se", "Mg", "S", "Zn", "S", "Hg", "Se", "Mg", "Te", "Mg", "S", "Zn", "S", "Hg", "Te", "Hg", "S", "Mg", "Te", "Zn", "S", "Mg", "S"], "positions_A": [[0.0, 0.0, 1.058], [0.0, 1.471, 3.173], [2.081, 2.942, 3.173], [2.081, 4.414, 1.058], [0.0, 0.0, 5.288], [0.0, 1.471, 7.403], [2.081, 2.942, 7.403], [2.081, 4.414, 5.288], [0.0, 5.885, 1.058], [0.0, 7.356, 3.173], [2.081, 8.828, 3.173], [2.081, 10.299, 1.058], [0.0, 5.885, 5.288], [0.0, 7.356, 7.403], [2.081, 8.828, 7.403], [2.081, 10.299, 5.288], [4.161, 0.0, 1.058], [4.161, 1.471, 3.173], [6.242, 2.942, 3.173], [6.242, 4.414, 1.058], [4.161, 0.0, 5.288], [4.161, 1.471, 7.403], [6.242, 2.942, 7.403], [6.242, 4.414, 5.288], [4.161, 5.885, 1.058], [4.161, 7.356, 3.173], [6.242, 8.828, 3.173], [6.242, 10.299, 1.058], [4.161, 5.885, 5.288], [4.161, 7.356, 7.403], [6.242, 8.828, 7.403], [6.242, 10.299, 5.288]]}, "structure_after_relaxing": {"cell_A": [[8.323, 0.0, 0.0], [0.0, 11.77, 0.0], [0.0, 0.0, 8.482]], "symbols": ["Mg", "Se", "Hg", "Te", "Mg", "Se", "Hg", "Se", "Mg", "Se", "Mg", "S", "Zn", "S", "Hg", "Se", "Mg", "Te", "Mg", "S", "Zn", "S", "Hg", "Te", "Hg", "S", "Mg", "Te", "Zn", "S", "Mg", "S"], "positions_A": [[0.171, -0.083, 1.129], [-0.06, 1.376, 3.218], [2.083, 2.988, 3.345], [1.966, 4.508, 1.018], [-0.113, -0.087, 5.314], [0.03, 1.288, 7.455], [2.209, 2.833, 7.288], [2.088, 4.683, 5.372], [-0.241, 6.145, 0.989], [0.008, 7.381, 3.289], [2.143, 8.827, 3.174], [2.077, 10.173, 1.115], [0.075, 6.051, 5.389], [-0.064, 7.348, 7.325], [2.078, 8.799, 7.387], [2.131, 10.372, 5.252], [3.991, -0.137, 0.852], [4.255, 1.316, 3.208], [6.373, 3.055, 2.967], [6.292, 4.499, 1.032], [4.246, -0.115, 5.416], [4.202, 1.24, 7.324], [6.234, 2.908, 7.43], [6.22, 4.598, 5.252], [4.228, 6.045, 1.141], [4.142, 7.419, 3.373], [6.171, 8.773, 3.429], [6.251, 10.109, 1.044], [4.069, 6.114, 5.339], [4.206, 7.356, 7.313], [6.235, 8.707, 7.185], [6.177, 10.29, 5.342]]}}, "second_layer": {"material": "InP", "cell": "four atoms", "unstrained_a_by_Vegards_law_A": 5.885, "mean_strain_in_plane_percent": 0.0, "strain_along_growth_axis_percent": -0.0, "mean_tensile_stress_in_plane_GPa": -0.0, "mean_bond_lengths_A": {"In–P": 2.548}, "band_gap_eV": {"HSE06": 1.411, "HSE06 with spin–orbit coupling": 1.384}, "HSE06_valleys_above_conduction_edge_eV": {"Γ": [0.0], "L": [0.81, 0.81, 0.81, 0.81], "X": [0.97, 0.97, 0.97], "Δ": [1.04, 1.04, 1.04]}, "r2SCAN_splitting_of_top_two_valence_bands_eV": 0.0, "structure_before_relaxing": {"cell_A": [[4.161, 0.0, 0.0], [0.0, 5.885, 0.0], [0.0, 0.0, 4.161]], "symbols": ["In", "P", "In", "P"], "positions_A": [[0.0, 0.0, 1.04], [0.0, 1.471, 3.121], [2.081, 2.942, 3.121], [2.081, 4.414, 1.04]]}, "structure_after_relaxing": {"cell_A": [[4.161, 0.0, 0.0], [0.0, 5.885, 0.0], [0.0, 0.0, 4.161]], "symbols": ["In", "P", "In", "P"], "positions_A": [[0.0, 0.0, 1.04], [0.0, 1.471, 3.121], [2.081, 2.942, 3.121], [2.081, 4.414, 1.04]]}}, "superlattice_before_relaxing": {"cell_A": [[8.323, 0.0, 0.0], [0.0, 11.77, 0.0], [0.0, 0.0, 33.609]], "symbols": ["Mg", "Se", "Hg", "Te", "Mg", "Se", "Hg", "Se", "Mg", "Se", "Mg", "S", "Zn", "S", "Hg", "Se", "Mg", "Te", "Mg", "S", "Zn", "S", "Hg", "Te", "Hg", "S", "Mg", "Te", "Zn", "S", "Mg", "S", "Mg", "Se", "Hg", "Te", "Mg", "Se", "Hg", "Se", "Mg", "Se", "Mg", "S", "Zn", "S", "Hg", "Se", "Mg", "Te", "Mg", "S", "Zn", "S", "Hg", "Te", "Hg", "S", "Mg", "Te", "Zn", "S", "Mg", "S", "In", "P", "In", "P", "In", "P", "In", "P", "In", "P", "In", "P", "In", "P", "In", "P", "In", "P", "In", "P", "In", "P", "In", "P", "In", "P", "In", "P", "In", "P", "In", "P", "In", "P", "In", "P", "In", "P", "In", "P", "In", "P", "In", "P", "In", "P", "In", "P", "In", "P", "In", "P", "In", "P", "In", "P", "In", "P", "In", "P", "In", "P", "In", "P"], "positions_A": [[0.171, 11.687, 1.129], [8.263, 1.376, 3.218], [2.083, 2.988, 3.345], [1.966, 4.508, 1.018], [8.21, 11.683, 5.314], [0.03, 1.288, 7.455], [2.209, 2.833, 7.288], [2.088, 4.683, 5.372], [8.081, 6.145, 0.989], [0.008, 7.381, 3.289], [2.143, 8.827, 3.174], [2.077, 10.173, 1.115], [0.075, 6.051, 5.389], [8.259, 7.348, 7.325], [2.078, 8.799, 7.387], [2.131, 10.372, 5.252], [3.991, 11.633, 0.852], [4.255, 1.316, 3.208], [6.373, 3.055, 2.967], [6.292, 4.499, 1.032], [4.246, 11.655, 5.416], [4.202, 1.24, 7.324], [6.234, 2.908, 7.43], [6.22, 4.598, 5.252], [4.228, 6.045, 1.141], [4.142, 7.419, 3.373], [6.171, 8.773, 3.429], [6.251, 10.109, 1.044], [4.069, 6.114, 5.339], [4.206, 7.356, 7.313], [6.235, 8.707, 7.185], [6.177, 10.29, 5.342], [0.171, 11.687, 9.61], [8.263, 1.376, 11.7], [2.083, 2.988, 11.826], [1.966, 4.508, 9.5], [8.21, 11.683, 13.796], [0.03, 1.288, 15.936], [2.209, 2.833, 15.77], [2.088, 4.683, 13.854], [8.081, 6.145, 9.471], [0.008, 7.381, 11.771], [2.143, 8.827, 11.656], [2.077, 10.173, 9.596], [0.075, 6.051, 13.871], [8.259, 7.348, 15.806], [2.078, 8.799, 15.868], [2.131, 10.372, 13.733], [3.991, 11.633, 9.334], [4.255, 1.316, 11.69], [6.373, 3.055, 11.449], [6.292, 4.499, 9.513], [4.246, 11.655, 13.898], [4.202, 1.24, 15.806], [6.234, 2.908, 15.912], [6.22, 4.598, 13.733], [4.228, 6.045, 9.623], [4.142, 7.419, 11.855], [6.171, 8.773, 11.911], [6.251, 10.109, 9.526], [4.069, 6.114, 13.821], [4.206, 7.356, 15.795], [6.235, 8.707, 15.667], [6.177, 10.29, 13.824], [0.0, 0.0, 18.004], [0.0, 1.471, 20.084], [2.081, 2.942, 20.084], [2.081, 4.414, 18.004], [0.0, 0.0, 22.165], [0.0, 1.471, 24.246], [2.081, 2.942, 24.246], [2.081, 4.414, 22.165], [0.0, 0.0, 26.326], [0.0, 1.471, 28.407], [2.081, 2.942, 28.407], [2.081, 4.414, 26.326], [0.0, 0.0, 30.488], [0.0, 1.471, 32.568], [2.081, 2.942, 32.568], [2.081, 4.414, 30.488], [0.0, 5.885, 18.004], [0.0, 7.356, 20.084], [2.081, 8.828, 20.084], [2.081, 10.299, 18.004], [0.0, 5.885, 22.165], [0.0, 7.356, 24.246], [2.081, 8.828, 24.246], [2.081, 10.299, 22.165], [0.0, 5.885, 26.326], [0.0, 7.356, 28.407], [2.081, 8.828, 28.407], [2.081, 10.299, 26.326], [0.0, 5.885, 30.488], [0.0, 7.356, 32.568], [2.081, 8.828, 32.568], [2.081, 10.299, 30.488], [4.161, 0.0, 18.004], [4.161, 1.471, 20.084], [6.242, 2.942, 20.084], [6.242, 4.414, 18.004], [4.161, 0.0, 22.165], [4.161, 1.471, 24.246], [6.242, 2.942, 24.246], [6.242, 4.414, 22.165], [4.161, 0.0, 26.326], [4.161, 1.471, 28.407], [6.242, 2.942, 28.407], [6.242, 4.414, 26.326], [4.161, 0.0, 30.488], [4.161, 1.471, 32.568], [6.242, 2.942, 32.568], [6.242, 4.414, 30.488], [4.161, 5.885, 18.004], [4.161, 7.356, 20.084], [6.242, 8.828, 20.084], [6.242, 10.299, 18.004], [4.161, 5.885, 22.165], [4.161, 7.356, 24.246], [6.242, 8.828, 24.246], [6.242, 10.299, 22.165], [4.161, 5.885, 26.326], [4.161, 7.356, 28.407], [6.242, 8.828, 28.407], [6.242, 10.299, 26.326], [4.161, 5.885, 30.488], [4.161, 7.356, 32.568], [6.242, 8.828, 32.568], [6.242, 10.299, 30.488]]}, "superlattice_after_relaxing": {"cell_A": [[8.323, 0.0, 0.0], [0.0, 11.77, 0.0], [0.0, 0.0, 33.609]], "symbols": ["Mg", "Se", "Hg", "Te", "Mg", "Se", "Hg", "Se", "Mg", "Se", "Mg", "S", "Zn", "S", "Hg", "Se", "Mg", "Te", "Mg", "S", "Zn", "S", "Hg", "Te", "Hg", "S", "Mg", "Te", "Zn", "S", "Mg", "S", "Mg", "Se", "Hg", "Te", "Mg", "Se", "Hg", "Se", "Mg", "Se", "Mg", "S", "Zn", "S", "Hg", "Se", "Mg", "Te", "Mg", "S", "Zn", "S", "Hg", "Te", "Hg", "S", "Mg", "Te", "Zn", "S", "Mg", "S", "In", "P", "In", "P", "In", "P", "In", "P", "In", "P", "In", "P", "In", "P", "In", "P", "In", "P", "In", "P", "In", "P", "In", "P", "In", "P", "In", "P", "In", "P", "In", "P", "In", "P", "In", "P", "In", "P", "In", "P", "In", "P", "In", "P", "In", "P", "In", "P", "In", "P", "In", "P", "In", "P", "In", "P", "In", "P", "In", "P", "In", "P", "In", "P"], "positions_A": [[0.193, 11.779, 1.068], [8.269, 1.304, 3.248], [2.076, 2.921, 3.41], [2.007, 4.473, 1.089], [8.222, 11.593, 5.336], [0.029, 1.226, 7.45], [2.199, 2.798, 7.36], [2.073, 4.635, 5.41], [8.067, 6.026, 1.139], [-0.003, 7.361, 3.343], [2.148, 8.786, 3.178], [2.061, 10.166, 1.077], [0.054, 6.003, 5.435], [8.241, 7.292, 7.371], [2.073, 8.731, 7.427], [2.138, 10.294, 5.269], [3.96, 11.694, 0.939], [4.253, 1.259, 3.324], [6.373, 2.962, 2.98], [6.249, 4.401, 1.028], [4.245, 11.581, 5.512], [4.196, 1.196, 7.386], [6.244, 2.854, 7.425], [6.215, 4.54, 5.238], [4.22, 6.19, 1.0], [4.127, 7.355, 3.373], [6.14, 8.709, 3.475], [6.252, 10.209, 1.14], [4.064, 6.058, 5.352], [4.198, 7.281, 7.335], [6.21, 8.644, 7.25], [6.176, 10.216, 5.388], [0.162, 11.634, 9.606], [8.287, 1.299, 11.705], [2.095, 2.929, 11.944], [1.958, 4.44, 9.584], [8.241, 11.575, 13.774], [0.021, 1.344, 15.813], [2.208, 2.941, 16.09], [2.088, 4.636, 13.945], [8.079, 6.088, 9.512], [0.014, 7.352, 11.779], [2.159, 8.77, 11.646], [2.081, 10.139, 9.605], [0.073, 6.004, 13.863], [8.28, 7.323, 15.822], [2.081, 8.94, 16.056], [2.148, 10.266, 13.729], [3.998, 11.605, 9.401], [4.27, 1.263, 11.756], [6.402, 2.97, 11.45], [6.309, 4.424, 9.519], [4.244, 11.56, 13.942], [4.183, 1.247, 15.799], [6.189, 2.988, 16.014], [6.23, 4.545, 13.695], [4.238, 5.951, 9.653], [4.148, 7.37, 11.855], [6.169, 8.716, 11.971], [6.242, 10.06, 9.58], [4.075, 6.047, 13.8], [4.193, 7.31, 15.815], [6.228, 8.72, 15.856], [6.189, 10.203, 13.91], [-0.049, -0.049, 18.03], [-0.007, 1.528, 20.035], [2.081, 2.994, 20.054], [2.092, 4.493, 18.001], [-0.001, 0.061, 22.126], [0.0, 1.521, 24.216], [2.081, 2.99, 24.206], [2.08, 4.46, 22.133], [-0.0, 0.047, 26.298], [0.004, 1.528, 28.37], [2.085, 2.992, 28.328], [2.083, 4.476, 26.268], [0.002, 0.086, 30.476], [0.011, 1.45, 32.615], [2.076, 2.885, 32.381], [2.079, 4.459, 30.402], [-0.016, 5.901, 17.936], [-0.008, 7.396, 20.015], [2.078, 8.856, 20.095], [2.085, 10.353, 18.06], [-0.001, 5.933, 22.111], [0.0, 7.407, 24.197], [2.079, 8.882, 24.233], [2.077, 10.354, 22.155], [-0.001, 5.942, 26.289], [0.001, 7.397, 28.385], [2.081, 8.875, 28.404], [2.081, 10.345, 26.319], [0.005, 5.93, 30.482], [-0.006, 7.33, 32.596], [2.036, 8.807, 32.487], [2.078, 10.37, 30.482], [4.214, -0.039, 17.982], [4.165, 1.524, 20.006], [6.238, 3.003, 20.083], [6.225, 4.459, 18.004], [4.161, 0.055, 22.103], [4.161, 1.517, 24.198], [6.241, 2.991, 24.239], [6.241, 4.464, 22.163], [4.163, 0.047, 26.285], [4.162, 1.519, 28.364], [6.242, 2.994, 28.395], [6.241, 4.47, 26.315], [4.165, 0.079, 30.474], [4.158, 1.474, 32.591], [6.256, 2.912, 32.536], [6.25, 4.447, 30.498], [4.17, 5.932, 17.96], [4.17, 7.412, 20.037], [6.245, 8.896, 20.029], [6.242, 10.231, 17.888], [4.16, 5.931, 22.118], [4.16, 7.41, 24.199], [6.242, 8.879, 24.184], [6.244, 10.357, 22.114], [4.163, 5.946, 26.289], [4.164, 7.4, 28.385], [6.245, 8.872, 28.333], [6.243, 10.346, 26.263], [4.163, 5.905, 30.465], [4.183, 7.451, 32.487], [6.306, 8.81, 32.331], [6.25, 10.39, 30.373]]}, "run_times": ["r²SCAN+rVV10 relaxation of a strained layer in VASP, 2 runs (4 to 32 atoms): 53 to 5,161 s each on 16 vCPUs (AMD EPYC, Intel Xeon).", "r²SCAN and HSE06 levels of a strained layer in VASP, 2 runs (4 to 32 atoms): 90 to 1,864 s each on 16 vCPUs (AMD EPYC, Intel Xeon).", "r²SCAN levels of a strained layer, without and with spin–orbit coupling, in VASP, 2 runs (4 to 32 atoms): 52 to 825 s each on 16 vCPUs (AMD EPYC, Intel Xeon).", "r²SCAN relaxation of the superlattice in VASP (128 atoms): 5,743 s on 60 vCPUs (AMD EPYC)."]}